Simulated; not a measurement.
{"formula": "Tl5AcS4", "space_group": "C2/m", "property": "effective masses", "method": {"name": "r²SCAN+rVV10 without spin–orbit coupling or phonons, as the bare bands' conductivity masses, averaged over each edge's carriers at 300 K", "program": "The DFT code and BoltzTraP2 26.3.1", "known_error": "In our tests against HSE06 with spin–orbit coupling, r²SCAN's mean masses were 8% off for the electrons of 12 semiconductors and 13% off for the holes of nine, which were mostly too light."}, "notes": ["A carrier's mass is the harmonic mean over directions.", "The distance to the next band is the least at one k-point, among the states within 0.1 eV of the edge.", "Spin–orbit coupling on its heavy atoms can change the masses markedly.", "Coordinates of k are in the reciprocal axes of the conventional cell.", "The remaining notes are on the crystal's structure and ground state.", "Without spin–orbit coupling, a narrow gap in r²SCAN+rVV10 of a compound of Sb, Te, Hg or Tl can be too wide as well as too narrow.", "With spin–orbit coupling a gap in r²SCAN+rVV10 is usually too narrow, so it needn't be nearer the real one than the gap without."], "values": {"electron_mass_mₑ": 0.34, "electron_masses_by_direction_mₑ": {"along b": 0.26, "at 25° from the normal to the ab plane": 0.28, "at 6° from [10−1]": 0.77}, "electron_density_of_states_mass_mₑ": 0.94, "effective_density_of_conduction_states_at_300_K_per_cm3": 2.3e+19, "conduction_bottom_at": "near k = (0.69, 0.42, −0.2)", "distance_to_the_next_conduction_band_eV": 0.8, "hole_mass_mₑ": 0.37, "hole_masses_by_direction_mₑ": {"along b": 0.22, "normal to the ab plane": 0.33, "along a": 2.3}, "hole_density_of_states_mass_mₑ": 0.51, "effective_density_of_valence_states_at_300_K_per_cm3": 9.1e+18, "valence_top_at": "zone-boundary point k = (1, 0, −0.5)", "distance_to_the_next_valence_band_eV": 0.54}, "structure": {"cell": {"a": 18.446, "b": 4.327, "c": 8.291, "beta": 114.91}, "sites": [["Tl", "2a", 0, 0, 0], ["Tl", "4i", 0.2942, 0, 0.1878], ["Tl", "4i", 0.3467, 0, 0.7103], ["Ac", "2c", 0, 0, 0.5], ["S", "4i", 0.1669, 0, 0.5399], ["S", "4i", 0.4537, 0, 0.2282]], "relaxed_in": "r²SCAN+rVV10", "starting_structure": "a calculated one from the Alexandria database"}, "ground_state": {"method": "r²SCAN+rVV10", "program": "dft", "energy_above_hull_meV_per_atom": 35, "magnetic_order": "none"}, "run_times": {"this_property": ["r²SCAN+rVV10 single point with band energies, 6 runs (10 atoms, 80 k-points): from 17 s (bands at 270 k-points) to 31 s (bands at 320 k-points) on 16 vCPUs, summing to 2.2 min.", "r²SCAN+rVV10 single point with band energies (10 atoms, 80 k-points, bands at 1 k-point): 37 s on 4 vCPUs (Intel Xeon).", "BoltzTraP2, band interpolation and Boltzmann transport (10 atoms, 2 bands, 649 irreducible k-points): 28 s on 4 vCPUs (AMD EPYC).", "Together these used 40 vCPU-minutes."]}}